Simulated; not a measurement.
{"material": "amorphous Zr₀.₆Mg₀.₄O₁.₆ on GaN", "family": "amorphous insulators on GaN and silicon carbide", "design": {"channel": "GaN", "host": "Zr", "guest": "Mg", "share": 0.4, "nitrogen": 0}, "what": "one periodic stack of amorphous Zr₀.₆Mg₀.₄O₁.₆ and GaN(0001), with two interfaces", "formula": "Ga120Mg18Zr27H18N120O81", "method": "Quenched from the melt with the learned potential PET-MAD, and partly relaxed in r²SCAN with the channel's inner planes held. The barriers use this stack's line-up, HSE06 edges for the channel, and dielectric-dependent PBE0 edges for the vibrating glass. The channel is two mirrored halves, whose backs are capped with hydrogen and face each other across a gap.", "check_against_measurements": {"summary": "Barriers for holes were compared with 18 photoemission values from three groups, mostly of simple oxides on GaN. A change of insulator within one group's values was 0.63 eV off, against 1.03 eV for predicting no change, but among the metal oxides alone it was hardly better than predicting no change. Barriers for electrons failed the same check (1.6 eV off, no better than no change), and oxynitrides, the interface's own dipole and the other properties are unchecked.", "properties": {"barrier for holes": {"bar": "missed, with an error in a change of 0.63 eV, where 0.5 was allowed and predicting no change gives 1.03", "least_change_taken_as_resolved": "0.65 eV"}}, "failed": {"barrier for electrons": "an error in a change of 1.63 eV, against a bar of 0.50 and 1.60 for predicting no change"}}, "known_limit": "Against 12 measured cases on GaN and SiC, ten of this method's conduction edges were within about 0.8 eV, as often high as low. MgO's was about 3 eV too low, and that of an oxide of Al and Ti 1.5 eV too high. So a change in the barrier for electrons between insulators was no better than predicting none.", "caveats": ["By our own rule, a cell is partly crystallised if its cations' strongest Bragg peak is over half a perfect crystal's. Glassy ones have 0.15 to 0.4 of it, and some lie between.", "The hybrid's gaps of these glasses can miss those of real films by about 2 eV either way. Silica's is 9.9 eV against a measured 8.9 (Afanas'ev and Stesmans, 2000), and MgO's barriers on GaN are 2.3 eV for holes and 0.1 for electrons, against a measured 1.2 and 2.8 (Supardan and colleagues, 2019)."], "against_photoemission": "This very pair wasn't compared. In the check's ZrO₂ on GaN, the insulator's conduction edge over the channel's valence edge is 0.32 eV below one group's measured value, and the barrier for holes is 0.75 eV above one group's measured value. This design may miss by another amount.", "quench_ps": 13.8, "partly_crystallised": false, "strongest_bragg_peak_of_the_cations": 0.292, "barriers_ev": {"electrons": 1.675, "holes": 1.174}, "r2scan_gap_at_one_k_point_ev": 2.273, "largest_force_left_ev_angstrom": 0.046, "structure_from_learned_potential": {"lattice_angstrom": [[9.567, 5.524, 0.0], [-9.567, 5.524, 0.0], [0.0, 0.0, 46.608]], "sites_fractional": [["Ga", 0.999, 0.496, 0.6048], ["Ga", 0.1642, 0.8289, 0.6008], ["Ga", 0.998, 0.9964, 0.5946], ["Ga", 0.1652, 0.3321, 0.6024], ["Ga", 0.3311, 0.6629, 0.6012], ["Ga", 0.3329, 0.161, 0.6032], ["Ga", 0.4971, 0.496, 0.6012], ["Ga", 0.6639, 0.8307, 0.6012], ["Ga", 0.4963, 0.9959, 0.6011], ["Ga", 0.6664, 0.3303, 0.6034], ["Ga", 0.8295, 0.6592, 0.6024], ["Ga", 0.834, 0.1668, 0.6018], ["N", 0.163, 0.6618, 0.5884], ["N", 0.3311, 0.9971, 0.5875], ["N", 0.1671, 0.164, 0.5889], ["N", 0.3318, 0.4951, 0.5874], ["N", 0.4984, 0.8312, 0.5879], ["N", 0.4989, 0.3291, 0.589], ["N", 0.6646, 0.6628, 0.5881], ["N", 0.832, 0.9991, 0.5878], ["N", 0.6654, 0.1641, 0.5886], ["N", 0.8319, 0.4952, 0.5888], ["N", 0.9944, 0.8273, 0.5879], ["N", 0.9995, 0.3309, 0.5882], ["Ga", 0.1657, 0.6649, 0.5466], ["Ga", 0.3334, 0.0001, 0.5461], ["Ga", 0.169, 0.1687, 0.5459], ["Ga", 0.3334, 0.4995, 0.5461], ["Ga", 0.4994, 0.833, 0.5461], ["Ga", 0.5005, 0.3329, 0.5468], ["Ga", 0.6664, 0.6657, 0.5463], ["Ga", 0.8316, 0.0003, 0.5454], ["Ga", 0.6665, 0.1669, 0.5466], ["Ga", 0.8334, 0.4987, 0.5469], ["Ga", 0.9991, 0.8306, 0.5454], ["Ga", 0.0002, 0.3339, 0.5467], ["N", 0.0, 0.5, 0.5325], ["N", 0.1667, 0.8333, 0.5325], ["N", 0.0, 0.0, 0.5325], ["N", 0.1667, 0.3333, 0.5325], ["N", 0.3333, 0.6667, 0.5325], ["N", 0.3333, 0.1667, 0.5325], ["N", 0.5, 0.5, 0.5325], ["N", 0.6667, 0.8333, 0.5325], ["N", 0.5, 0.0, 0.5325], ["N", 0.6667, 0.3333, 0.5325], ["N", 0.8333, 0.6667, 0.5325], ["N", 0.8333, 0.1667, 0.5325], ["Ga", 0.0, 0.5, 0.4905], ["Ga", 0.1667, 0.8333, 0.4905], ["Ga", 0.0, 0.0, 0.4905], ["Ga", 0.1667, 0.3333, 0.4905], ["Ga", 0.3333, 0.6667, 0.4905], ["Ga", 0.3333, 0.1667, 0.4905], ["Ga", 0.5, 0.5, 0.4905], ["Ga", 0.6667, 0.8333, 0.4905], ["Ga", 0.5, 0.0, 0.4905], ["Ga", 0.6667, 0.3333, 0.4905], ["Ga", 0.8333, 0.6667, 0.4905], ["Ga", 0.8333, 0.1667, 0.4905], ["N", 0.1667, 0.6667, 0.4768], ["N", 0.3333, 1.0, 0.4768], ["N", 0.1667, 0.1667, 0.4768], ["N", 0.3333, 0.5, 0.4768], ["N", 0.5, 0.8333, 0.4768], ["N", 0.5, 0.3333, 0.4768], ["N", 0.6667, 0.6667, 0.4768], ["N", 0.8333, 1.0, 0.4768], ["N", 0.6667, 0.1667, 0.4768], ["N", 0.8333, 0.5, 0.4768], ["N", 0.0, 0.8333, 0.4768], ["N", 1.0, 0.3333, 0.4768], ["Ga", 0.1667, 0.6667, 0.4348], ["Ga", 0.3333, 1.0, 0.4348], ["Ga", 0.1667, 0.1667, 0.4348], ["Ga", 0.3333, 0.5, 0.4348], ["Ga", 0.5, 0.8333, 0.4348], ["Ga", 0.5, 0.3333, 0.4348], ["Ga", 0.6667, 0.6667, 0.4348], ["Ga", 0.8333, 1.0, 0.4348], ["Ga", 0.6667, 0.1667, 0.4348], ["Ga", 0.8333, 0.5, 0.4348], ["Ga", 0.0, 0.8333, 0.4348], ["Ga", 1.0, 0.3333, 0.4348], ["N", 0.0, 0.5, 0.4211], ["N", 0.1667, 0.8333, 0.4211], ["N", 0.0, 0.0, 0.4211], ["N", 0.1667, 0.3333, 0.4211], ["N", 0.3333, 0.6667, 0.4211], ["N", 0.3333, 0.1667, 0.4211], ["N", 0.5, 0.5, 0.4211], ["N", 0.6667, 0.8333, 0.4211], ["N", 0.5, 0.0, 0.4211], ["N", 0.6667, 0.3333, 0.4211], ["N", 0.8333, 0.6667, 0.4211], ["N", 0.8333, 0.1667, 0.4211], ["Ga", 0.0, 0.5, 0.3791], ["Ga", 0.1667, 0.8333, 0.3791], ["Ga", 0.0, 0.0, 0.3791], ["Ga", 0.1667, 0.3333, 0.3791], ["Ga", 0.3333, 0.6667, 0.3791], ["Ga", 0.3333, 0.1667, 0.3791], ["Ga", 0.5, 0.5, 0.3791], ["Ga", 0.6667, 0.8333, 0.3791], ["Ga", 0.5, 0.0, 0.3791], ["Ga", 0.6667, 0.3333, 0.3791], ["Ga", 0.8333, 0.6667, 0.3791], ["Ga", 0.8333, 0.1667, 0.3791], ["N", 0.1667, 0.6667, 0.3654], ["N", 0.3333, 1.0, 0.3654], ["N", 0.1667, 0.1667, 0.3654], ["N", 0.3333, 0.5, 0.3654], ["N", 0.5, 0.8333, 0.3654], ["N", 0.5, 0.3333, 0.3654], ["N", 0.6667, 0.6667, 0.3654], ["N", 0.8333, 1.0, 0.3654], ["N", 0.6667, 0.1667, 0.3654], ["N", 0.8333, 0.5, 0.3654], ["N", 0.0, 0.8333, 0.3654], ["N", 1.0, 0.3333, 0.3654], ["H", 0.3333, 1.0, 0.3435], ["H", 0.1667, 0.1667, 0.3435], ["H", 0.3333, 0.5, 0.3435], ["H", 0.5, 0.8333, 0.3435], ["H", 0.6667, 0.6667, 0.3435], ["H", 0.6667, 0.1667, 0.3435], ["H", 0.8333, 0.5, 0.3435], ["H", 0.0, 0.8333, 0.3435], ["H", 1.0, 0.3333, 0.3435], ["Ga", 0.0002, 0.5065, 0.0005], ["Ga", 0.1639, 0.8381, 0.0003], ["Ga", 0.9972, 0.0069, 0.0005], ["Ga", 0.1653, 0.3382, 0.9998], ["Ga", 0.3322, 0.675, 0.9991], ["Ga", 0.3306, 0.1722, 0.0017], ["Ga", 0.5003, 0.5091, 0.0], ["Ga", 0.6647, 0.8419, 0.0005], ["Ga", 0.5006, 0.0085, 0.9994], ["Ga", 0.6634, 0.339, 0.0001], ["Ga", 0.832, 0.6748, 0.0], ["Ga", 0.8327, 0.1744, 0.999], ["N", 0.1656, 0.6719, 0.0137], ["N", 0.3325, 0.0045, 0.0135], ["N", 0.1652, 0.1728, 0.0146], ["N", 0.3328, 0.5081, 0.0129], ["N", 0.4978, 0.8399, 0.0136], ["N", 0.4987, 0.3402, 0.0139], ["N", 0.666, 0.6752, 0.0138], ["N", 0.8301, 0.0071, 0.0138], ["N", 0.6664, 0.1743, 0.0135], ["N", 0.8318, 0.5056, 0.0131], ["N", 0.9981, 0.8385, 0.014], ["N", 0.9979, 0.3393, 0.0138], ["Ga", 0.1669, 0.6672, 0.0557], ["Ga", 0.3336, 0.0003, 0.0556], ["Ga", 0.1663, 0.1675, 0.056], ["Ga", 0.3332, 0.5011, 0.0552], ["Ga", 0.4997, 0.834, 0.0555], ["Ga", 0.5002, 0.3344, 0.0558], ["Ga", 0.6667, 0.6678, 0.0557], ["Ga", 0.833, 0.0011, 0.0556], ["Ga", 0.6671, 0.1675, 0.0554], ["Ga", 0.8332, 0.5006, 0.0554], ["Ga", 0.9998, 0.8339, 0.0557], ["Ga", 0.9995, 0.3337, 0.0555], ["N", 0.0, 0.5, 0.0695], ["N", 0.1667, 0.8333, 0.0695], ["N", 0.0, 0.0, 0.0695], ["N", 0.1667, 0.3333, 0.0695], ["N", 0.3333, 0.6667, 0.0695], ["N", 0.3333, 0.1667, 0.0695], ["N", 0.5, 0.5, 0.0695], ["N", 0.6667, 0.8333, 0.0695], ["N", 0.5, 0.0, 0.0695], ["N", 0.6667, 0.3333, 0.0695], ["N", 0.8333, 0.6667, 0.0695], ["N", 0.8333, 0.1667, 0.0695], ["Ga", 0.0, 0.5, 0.1114], ["Ga", 0.1667, 0.8333, 0.1114], ["Ga", 0.0, 0.0, 0.1114], ["Ga", 0.1667, 0.3333, 0.1114], ["Ga", 0.3333, 0.6667, 0.1114], ["Ga", 0.3333, 0.1667, 0.1114], ["Ga", 0.5, 0.5, 0.1114], ["Ga", 0.6667, 0.8333, 0.1114], ["Ga", 0.5, 0.0, 0.1114], ["Ga", 0.6667, 0.3333, 0.1114], ["Ga", 0.8333, 0.6667, 0.1114], ["Ga", 0.8333, 0.1667, 0.1114], ["N", 0.1667, 0.6667, 0.1252], ["N", 0.3333, 1.0, 0.1252], ["N", 0.1667, 0.1667, 0.1252], ["N", 0.3333, 0.5, 0.1252], ["N", 0.5, 0.8333, 0.1252], ["N", 0.5, 0.3333, 0.1252], ["N", 0.6667, 0.6667, 0.1252], ["N", 0.8333, 1.0, 0.1252], ["N", 0.6667, 0.1667, 0.1252], ["N", 0.8333, 0.5, 0.1252], ["N", 0.0, 0.8333, 0.1252], ["N", 1.0, 0.3333, 0.1252], ["Ga", 0.1667, 0.6667, 0.1672], ["Ga", 0.3333, 1.0, 0.1672], ["Ga", 0.1667, 0.1667, 0.1672], ["Ga", 0.3333, 0.5, 0.1672], ["Ga", 0.5, 0.8333, 0.1672], ["Ga", 0.5, 0.3333, 0.1672], ["Ga", 0.6667, 0.6667, 0.1672], ["Ga", 0.8333, 1.0, 0.1672], ["Ga", 0.6667, 0.1667, 0.1672], ["Ga", 0.8333, 0.5, 0.1672], ["Ga", 0.0, 0.8333, 0.1672], ["Ga", 1.0, 0.3333, 0.1672], ["N", 0.0, 0.5, 0.1809], ["N", 0.1667, 0.8333, 0.1809], ["N", 0.0, 0.0, 0.1809], ["N", 0.1667, 0.3333, 0.1809], ["N", 0.3333, 0.6667, 0.1809], ["N", 0.3333, 0.1667, 0.1809], ["N", 0.5, 0.5, 0.1809], ["N", 0.6667, 0.8333, 0.1809], ["N", 0.5, 0.0, 0.1809], ["N", 0.6667, 0.3333, 0.1809], ["N", 0.8333, 0.6667, 0.1809], ["N", 0.8333, 0.1667, 0.1809], ["Ga", 0.0, 0.5, 0.2229], ["Ga", 0.1667, 0.8333, 0.2229], ["Ga", 0.0, 0.0, 0.2229], ["Ga", 0.1667, 0.3333, 0.2229], ["Ga", 0.3333, 0.6667, 0.2229], ["Ga", 0.3333, 0.1667, 0.2229], ["Ga", 0.5, 0.5, 0.2229], ["Ga", 0.6667, 0.8333, 0.2229], ["Ga", 0.5, 0.0, 0.2229], ["Ga", 0.6667, 0.3333, 0.2229], ["Ga", 0.8333, 0.6667, 0.2229], ["Ga", 0.8333, 0.1667, 0.2229], ["N", 0.1667, 0.6667, 0.2366], ["N", 0.3333, 1.0, 0.2366], ["N", 0.1667, 0.1667, 0.2366], ["N", 0.3333, 0.5, 0.2366], ["N", 0.5, 0.8333, 0.2366], ["N", 0.5, 0.3333, 0.2366], ["N", 0.6667, 0.6667, 0.2366], ["N", 0.8333, 1.0, 0.2366], ["N", 0.6667, 0.1667, 0.2366], ["N", 0.8333, 0.5, 0.2366], ["N", 0.0, 0.8333, 0.2366], ["N", 1.0, 0.3333, 0.2366], ["H", 0.3333, 1.0, 0.2585], ["H", 0.1667, 0.1667, 0.2585], ["H", 0.3333, 0.5, 0.2585], ["H", 0.5, 0.8333, 0.2585], ["H", 0.6667, 0.6667, 0.2585], ["H", 0.6667, 0.1667, 0.2585], ["H", 0.8333, 0.5, 0.2585], ["H", 0.0, 0.8333, 0.2585], ["H", 1.0, 0.3333, 0.2585], ["Mg", 0.664, 0.1876, 0.9349], ["Mg", 0.2655, 0.8252, 0.7644], ["O", 0.9791, 0.0941, 0.7972], ["O", 0.29, 0.0093, 0.792], ["O", 0.3637, 0.5701, 0.8048], ["O", 0.0257, 0.8916, 0.8062], ["O", 0.5092, 0.2263, 0.9069], ["O", 0.1544, 0.3235, 0.7569], ["O", 0.8364, 0.1835, 0.959], ["O", 0.2828, 0.2486, 0.8038], ["Zr", 0.65, 0.0558, 0.863], ["Zr", 0.8242, 0.5068, 0.9355], ["O", 0.7587, 0.4965, 0.8603], ["Zr", 0.1709, 0.7026, 0.9337], ["O", 0.8242, 0.8683, 0.9145], ["O", 0.2781, 0.6773, 0.7376], ["Zr", 0.4991, 0.868, 0.9336], ["O", 0.526, 0.0243, 0.96], ["O", 0.9841, 0.1256, 0.7025], ["O", 0.8365, 0.3528, 0.9171], ["O", 0.7746, 0.6223, 0.7449], ["Mg", 0.8395, 0.4152, 0.8304], ["O", 0.9963, 0.0127, 0.9619], ["O", 0.1732, 0.5284, 0.912], ["O", 0.1844, 0.4021, 0.857], ["O", 0.1555, 0.4364, 0.6938], ["O", 0.8135, 0.2344, 0.8517], ["Zr", 0.6012, 0.6015, 0.7259], ["O", 0.6421, 0.4979, 0.691], ["O", 0.6663, 0.5218, 0.913], ["O", 0.9883, 0.6635, 0.9106], ["Mg", 0.9759, 0.2539, 0.7795], ["O", 0.4931, 0.0011, 0.6411], ["O", 0.6195, 0.3133, 0.8077], ["O", 0.0254, 0.1076, 0.8549], ["O", 0.6645, 0.0211, 0.7016], ["O", 0.9795, 0.4717, 0.643], ["Mg", 0.2246, 0.2522, 0.8442], ["O", 0.1613, 0.8472, 0.639], ["O", 0.1934, 0.7097, 0.7988], ["Zr", 0.6713, 0.4148, 0.7715], ["Zr", 0.4903, 0.3146, 0.669], ["O", 0.0038, 0.525, 0.9594], ["O", 0.9745, 0.1816, 0.9081], ["O", 0.3794, 0.2187, 0.8565], ["O", 0.8476, 0.3986, 0.7542], ["Zr", 0.3241, 0.0295, 0.8831], ["O", 0.0298, 0.5853, 0.8463], ["O", 0.176, 0.0367, 0.9055], ["Mg", 0.5359, 0.6948, 0.8298], ["O", 0.3282, 0.7998, 0.6858], ["O", 0.683, 0.8283, 0.6398], ["O", 0.3245, 0.1768, 0.9617], ["Zr", 0.7402, 0.23, 0.73], ["O", 0.1776, 0.9398, 0.7006], ["O", 0.3307, 0.8643, 0.9111], ["Zr", 0.2014, 0.5651, 0.8255], ["O", 0.3882, 0.3935, 0.9038], ["Zr", 0.3447, 0.5475, 0.8863], ["Mg", 0.4328, 0.1615, 0.8186], ["Mg", 0.0119, 0.562, 0.7766], ["O", 0.5067, 0.542, 0.8581], ["O", 0.8076, 0.7945, 0.6981], ["Mg", 0.9943, 0.3218, 0.6633], ["O", 0.6533, 0.3437, 0.9593], ["O", 0.6226, 0.7944, 0.7375], ["O", 0.3442, 0.339, 0.692], ["Mg", 0.39, 0.1047, 0.7298], ["Zr", 0.8717, 0.7477, 0.7806], ["O", 0.1492, 0.3475, 0.9614], ["Zr", 0.1694, 0.2623, 0.718], ["Zr", 0.9939, 0.7893, 0.716], ["O", 0.3317, 0.7171, 0.9596], ["O", 0.5791, 0.2502, 0.744], ["O", 0.6589, 0.8509, 0.9596], ["O", 0.1635, 0.3349, 0.6416], ["O", 0.5133, 0.5157, 0.9603], ["Zr", 0.0158, 0.3432, 0.9339], ["Mg", 0.1548, 0.0106, 0.9464], ["O", 0.0579, 0.7512, 0.7543], ["Zr", 0.5545, 0.406, 0.874], ["Mg", 0.1788, 0.8546, 0.8196], ["Zr", 0.6627, 0.13, 0.6651], ["O", 0.1724, 0.8739, 0.8604], ["O", 0.8996, 0.8264, 0.8602], ["Mg", 0.1567, 0.6177, 0.7025], ["O", 0.8268, 0.1618, 0.6417], ["O", 0.657, 0.3163, 0.6443], ["Mg", 0.848, 0.4986, 0.667], ["O", 0.155, 0.8402, 0.9605], ["O", 0.4292, 0.957, 0.7411], ["Zr", 0.4618, 0.336, 0.9378], ["O", 0.7336, 0.7652, 0.8044], ["O", 0.8249, 0.1282, 0.7506], ["O", 0.8087, 0.3053, 0.6903], ["O", 0.5061, 0.701, 0.9127], ["Zr", 0.9516, 0.6801, 0.8685], ["O", 0.4774, 0.0473, 0.8499], ["O", 0.9403, 0.9174, 0.7486], ["O", 0.8498, 0.5659, 0.7963], ["Zr", 0.4538, 0.8187, 0.7194], ["Zr", 0.6818, 0.684, 0.6632], ["Zr", 0.3016, 0.9519, 0.667], ["Mg", 0.3348, 0.4192, 0.7802], ["Zr", 0.3212, 0.4985, 0.6649], ["O", 0.8111, 0.6621, 0.9603], ["Zr", 0.8178, 0.9722, 0.7248], ["O", 0.3623, 0.6817, 0.8556], ["O", 0.4953, 0.4892, 0.6422], ["O", 0.0169, 0.4168, 0.8029], ["Zr", 0.6782, 0.7025, 0.9331], ["Zr", 0.1509, 0.0813, 0.7808], ["O", 0.2403, 0.1454, 0.7408], ["Mg", 0.99, 0.258, 0.8681], ["O", 0.508, 0.464, 0.758], ["O", 0.499, 0.6427, 0.6913], ["O", 0.6353, 0.0278, 0.9065], ["O", 0.4833, 0.1449, 0.6892], ["Mg", 0.991, 0.9959, 0.8906], ["O", 0.8112, 0.6366, 0.6419], ["O", 0.3443, 0.1578, 0.6428], ["O", 0.9863, 0.6295, 0.6965], ["Mg", 0.8539, 0.0265, 0.9402], ["O", 0.334, 0.6399, 0.6394], ["O", 0.6835, 0.916, 0.8426], ["Zr", 0.8784, 0.9464, 0.8293]]}, "structure_after_r2scan": {"lattice_angstrom": [[9.567, 5.524, 0.0], [-9.567, 5.524, 0.0], [0.0, 0.0, 46.608]], "sites_fractional": [["Ga", 0.0002, 0.4946, 0.6047], ["Ga", 0.1659, 0.8278, 0.6011], ["Ga", 0.9991, 0.9953, 0.5953], ["Ga", 0.1667, 0.3307, 0.6025], ["Ga", 0.3325, 0.6613, 0.6018], ["Ga", 0.3342, 0.1593, 0.6034], ["Ga", 0.4985, 0.4942, 0.6015], ["Ga", 0.6652, 0.8288, 0.6016], ["Ga", 0.498, 0.9945, 0.6015], ["Ga", 0.668, 0.3285, 0.6037], ["Ga", 0.8308, 0.6574, 0.6026], ["Ga", 0.8353, 0.1651, 0.6019], ["N", 0.1648, 0.6607, 0.5885], ["N", 0.3329, 0.9958, 0.5876], ["N", 0.1684, 0.1625, 0.5889], ["N", 0.3335, 0.494, 0.5875], ["N", 0.4998, 0.8295, 0.5881], ["N", 0.5005, 0.3276, 0.5891], ["N", 0.6659, 0.6613, 0.5882], ["N", 0.8327, 0.9972, 0.5879], ["N", 0.6668, 0.1627, 0.5887], ["N", 0.8331, 0.4937, 0.5888], ["N", 0.9961, 0.8265, 0.5882], ["N", 0.0009, 0.3294, 0.5882], ["Ga", 0.166, 0.6648, 0.5468], ["Ga", 0.3337, 1.0, 0.5463], ["Ga", 0.1691, 0.1685, 0.5461], ["Ga", 0.3336, 0.4995, 0.5462], ["Ga", 0.4995, 0.8328, 0.5464], ["Ga", 0.5007, 0.3328, 0.547], ["Ga", 0.6665, 0.6656, 0.5465], ["Ga", 0.8317, 0.0001, 0.5456], ["Ga", 0.6665, 0.1668, 0.5467], ["Ga", 0.8334, 0.4985, 0.547], ["Ga", 0.9992, 0.8305, 0.5457], ["Ga", 0.0004, 0.3338, 0.5467], ["N", 0.0, 0.5, 0.5325], ["N", 0.1667, 0.8333, 0.5325], ["N", 0.0, 0.0, 0.5325], ["N", 0.1667, 0.3333, 0.5325], ["N", 0.3333, 0.6667, 0.5325], ["N", 0.3333, 0.1667, 0.5325], ["N", 0.5, 0.5, 0.5325], ["N", 0.6667, 0.8333, 0.5325], ["N", 0.5, 0.0, 0.5325], ["N", 0.6667, 0.3333, 0.5325], ["N", 0.8333, 0.6667, 0.5325], ["N", 0.8333, 0.1667, 0.5325], ["Ga", 0.0, 0.5, 0.4905], ["Ga", 0.1667, 0.8333, 0.4905], ["Ga", 0.0, 0.0, 0.4905], ["Ga", 0.1667, 0.3333, 0.4905], ["Ga", 0.3333, 0.6667, 0.4905], ["Ga", 0.3333, 0.1667, 0.4905], ["Ga", 0.5, 0.5, 0.4905], ["Ga", 0.6667, 0.8333, 0.4905], ["Ga", 0.5, 0.0, 0.4905], ["Ga", 0.6667, 0.3333, 0.4905], ["Ga", 0.8333, 0.6667, 0.4905], ["Ga", 0.8333, 0.1667, 0.4905], ["N", 0.1667, 0.6667, 0.4768], ["N", 0.3333, 1.0, 0.4768], ["N", 0.1667, 0.1667, 0.4768], ["N", 0.3333, 0.5, 0.4768], ["N", 0.5, 0.8333, 0.4768], ["N", 0.5, 0.3333, 0.4768], ["N", 0.6667, 0.6667, 0.4768], ["N", 0.8333, 1.0, 0.4768], ["N", 0.6667, 0.1667, 0.4768], ["N", 0.8333, 0.5, 0.4768], ["N", 0.0, 0.8333, 0.4768], ["N", 1.0, 0.3333, 0.4768], ["Ga", 0.1667, 0.6667, 0.4348], ["Ga", 0.3333, 1.0, 0.4348], ["Ga", 0.1667, 0.1667, 0.4348], ["Ga", 0.3333, 0.5, 0.4348], ["Ga", 0.5, 0.8333, 0.4348], ["Ga", 0.5, 0.3333, 0.4348], ["Ga", 0.6667, 0.6667, 0.4348], ["Ga", 0.8333, 1.0, 0.4348], ["Ga", 0.6667, 0.1667, 0.4348], ["Ga", 0.8333, 0.5, 0.4348], ["Ga", 0.0, 0.8333, 0.4348], ["Ga", 1.0, 0.3333, 0.4348], ["N", 0.0, 0.5, 0.4211], ["N", 0.1667, 0.8333, 0.4211], ["N", 0.0, 0.0, 0.4211], ["N", 0.1667, 0.3333, 0.4211], ["N", 0.3333, 0.6667, 0.4211], ["N", 0.3333, 0.1667, 0.4211], ["N", 0.5, 0.5, 0.4211], ["N", 0.6667, 0.8333, 0.4211], ["N", 0.5, 0.0, 0.4211], ["N", 0.6667, 0.3333, 0.4211], ["N", 0.8333, 0.6667, 0.4211], ["N", 0.8333, 0.1667, 0.4211], ["Ga", 0.0, 0.5, 0.3791], ["Ga", 0.1667, 0.8333, 0.3791], ["Ga", 0.0, 0.0, 0.3791], ["Ga", 0.1667, 0.3333, 0.3791], ["Ga", 0.3333, 0.6667, 0.3791], ["Ga", 0.3333, 0.1667, 0.3791], ["Ga", 0.5, 0.5, 0.3791], ["Ga", 0.6667, 0.8333, 0.3791], ["Ga", 0.5, 0.0, 0.3791], ["Ga", 0.6667, 0.3333, 0.3791], ["Ga", 0.8333, 0.6667, 0.3791], ["Ga", 0.8333, 0.1667, 0.3791], ["N", 0.1667, 0.6667, 0.3654], ["N", 0.3333, 1.0, 0.3654], ["N", 0.1667, 0.1667, 0.3654], ["N", 0.3333, 0.5, 0.3654], ["N", 0.5, 0.8333, 0.3654], ["N", 0.5, 0.3333, 0.3654], ["N", 0.6667, 0.6667, 0.3654], ["N", 0.8333, 1.0, 0.3654], ["N", 0.6667, 0.1667, 0.3654], ["N", 0.8333, 0.5, 0.3654], ["N", 0.0, 0.8333, 0.3654], ["N", 1.0, 0.3333, 0.3654], ["H", 0.3333, 1.0, 0.3435], ["H", 0.1667, 0.1667, 0.3435], ["H", 0.3333, 0.5, 0.3435], ["H", 0.5, 0.8333, 0.3435], ["H", 0.6667, 0.6667, 0.3435], ["H", 0.6667, 0.1667, 0.3435], ["H", 0.8333, 0.5, 0.3435], ["H", 0.0, 0.8333, 0.3435], ["H", 1.0, 0.3333, 0.3435], ["Ga", 0.0027, 0.505, 0.0006], ["Ga", 0.1661, 0.836, 0.0002], ["Ga", 0.9998, 0.0053, 0.0004], ["Ga", 0.1675, 0.3369, 0.0002], ["Ga", 0.3348, 0.6736, 0.9993], ["Ga", 0.3326, 0.1706, 0.0017], ["Ga", 0.5023, 0.5067, 0.9998], ["Ga", 0.6673, 0.8397, 0.0005], ["Ga", 0.5034, 0.0069, 0.9994], ["Ga", 0.6659, 0.3372, 0.0002], ["Ga", 0.8343, 0.6729, 0.9999], ["Ga", 0.8352, 0.1725, 0.999], ["N", 0.1681, 0.6706, 0.0138], ["N", 0.3349, 0.003, 0.0134], ["N", 0.1674, 0.1714, 0.0147], ["N", 0.3356, 0.507, 0.013], ["N", 0.5007, 0.8386, 0.0136], ["N", 0.5009, 0.3385, 0.0139], ["N", 0.6681, 0.6732, 0.0138], ["N", 0.8326, 0.0054, 0.0138], ["N", 0.669, 0.1729, 0.0136], ["N", 0.8342, 0.5042, 0.0131], ["N", 0.0004, 0.8368, 0.014], ["N", 0.0001, 0.3381, 0.0139], ["Ga", 0.1671, 0.6671, 0.0556], ["Ga", 0.3338, 0.0001, 0.0555], ["Ga", 0.1665, 0.1673, 0.056], ["Ga", 0.3336, 0.5011, 0.0552], ["Ga", 0.5, 0.834, 0.0554], ["Ga", 0.5003, 0.3342, 0.0557], ["Ga", 0.667, 0.6676, 0.0556], ["Ga", 0.8333, 0.0009, 0.0555], ["Ga", 0.6673, 0.1674, 0.0554], ["Ga", 0.8335, 0.5005, 0.0554], ["Ga", 1.0, 0.8337, 0.0556], ["Ga", 0.9997, 0.3336, 0.0555], ["N", 0.0, 0.5, 0.0695], ["N", 0.1667, 0.8333, 0.0695], ["N", 0.0, 0.0, 0.0695], ["N", 0.1667, 0.3333, 0.0695], ["N", 0.3333, 0.6667, 0.0695], ["N", 0.3333, 0.1667, 0.0695], ["N", 0.5, 0.5, 0.0695], ["N", 0.6667, 0.8333, 0.0695], ["N", 0.5, 0.0, 0.0695], ["N", 0.6667, 0.3333, 0.0695], ["N", 0.8333, 0.6667, 0.0695], ["N", 0.8333, 0.1667, 0.0695], ["Ga", 0.0, 0.5, 0.1114], ["Ga", 0.1667, 0.8333, 0.1114], ["Ga", 0.0, 0.0, 0.1114], ["Ga", 0.1667, 0.3333, 0.1114], ["Ga", 0.3333, 0.6667, 0.1114], ["Ga", 0.3333, 0.1667, 0.1114], ["Ga", 0.5, 0.5, 0.1114], ["Ga", 0.6667, 0.8333, 0.1114], ["Ga", 0.5, 0.0, 0.1114], ["Ga", 0.6667, 0.3333, 0.1114], ["Ga", 0.8333, 0.6667, 0.1114], ["Ga", 0.8333, 0.1667, 0.1114], ["N", 0.1667, 0.6667, 0.1252], ["N", 0.3333, 1.0, 0.1252], ["N", 0.1667, 0.1667, 0.1252], ["N", 0.3333, 0.5, 0.1252], ["N", 0.5, 0.8333, 0.1252], ["N", 0.5, 0.3333, 0.1252], ["N", 0.6667, 0.6667, 0.1252], ["N", 0.8333, 1.0, 0.1252], ["N", 0.6667, 0.1667, 0.1252], ["N", 0.8333, 0.5, 0.1252], ["N", 0.0, 0.8333, 0.1252], ["N", 1.0, 0.3333, 0.1252], ["Ga", 0.1667, 0.6667, 0.1672], ["Ga", 0.3333, 1.0, 0.1672], ["Ga", 0.1667, 0.1667, 0.1672], ["Ga", 0.3333, 0.5, 0.1672], ["Ga", 0.5, 0.8333, 0.1672], ["Ga", 0.5, 0.3333, 0.1672], ["Ga", 0.6667, 0.6667, 0.1672], ["Ga", 0.8333, 1.0, 0.1672], ["Ga", 0.6667, 0.1667, 0.1672], ["Ga", 0.8333, 0.5, 0.1672], ["Ga", 0.0, 0.8333, 0.1672], ["Ga", 1.0, 0.3333, 0.1672], ["N", 0.0, 0.5, 0.1809], ["N", 0.1667, 0.8333, 0.1809], ["N", 0.0, 0.0, 0.1809], ["N", 0.1667, 0.3333, 0.1809], ["N", 0.3333, 0.6667, 0.1809], ["N", 0.3333, 0.1667, 0.1809], ["N", 0.5, 0.5, 0.1809], ["N", 0.6667, 0.8333, 0.1809], ["N", 0.5, 0.0, 0.1809], ["N", 0.6667, 0.3333, 0.1809], ["N", 0.8333, 0.6667, 0.1809], ["N", 0.8333, 0.1667, 0.1809], ["Ga", 0.0, 0.5, 0.2229], ["Ga", 0.1667, 0.8333, 0.2229], ["Ga", 0.0, 0.0, 0.2229], ["Ga", 0.1667, 0.3333, 0.2229], ["Ga", 0.3333, 0.6667, 0.2229], ["Ga", 0.3333, 0.1667, 0.2229], ["Ga", 0.5, 0.5, 0.2229], ["Ga", 0.6667, 0.8333, 0.2229], ["Ga", 0.5, 0.0, 0.2229], ["Ga", 0.6667, 0.3333, 0.2229], ["Ga", 0.8333, 0.6667, 0.2229], ["Ga", 0.8333, 0.1667, 0.2229], ["N", 0.1667, 0.6667, 0.2366], ["N", 0.3333, 1.0, 0.2366], ["N", 0.1667, 0.1667, 0.2366], ["N", 0.3333, 0.5, 0.2366], ["N", 0.5, 0.8333, 0.2366], ["N", 0.5, 0.3333, 0.2366], ["N", 0.6667, 0.6667, 0.2366], ["N", 0.8333, 1.0, 0.2366], ["N", 0.6667, 0.1667, 0.2366], ["N", 0.8333, 0.5, 0.2366], ["N", 0.0, 0.8333, 0.2366], ["N", 1.0, 0.3333, 0.2366], ["H", 0.3333, 1.0, 0.2585], ["H", 0.1667, 0.1667, 0.2585], ["H", 0.3333, 0.5, 0.2585], ["H", 0.5, 0.8333, 0.2585], ["H", 0.6667, 0.6667, 0.2585], ["H", 0.6667, 0.1667, 0.2585], ["H", 0.8333, 0.5, 0.2585], ["H", 0.0, 0.8333, 0.2585], ["H", 1.0, 0.3333, 0.2585], ["Mg", 0.6698, 0.1827, 0.9347], ["Mg", 0.2734, 0.8165, 0.7644], ["O", 0.9902, 0.0847, 0.7974], ["O", 0.2997, 0.001, 0.7922], ["O", 0.3735, 0.5595, 0.8052], ["O", 0.0348, 0.8815, 0.8067], ["O", 0.5172, 0.2202, 0.9073], ["O", 0.1636, 0.3173, 0.7569], ["O", 0.8421, 0.1795, 0.9592], ["O", 0.2894, 0.2387, 0.804], ["Zr", 0.6588, 0.0464, 0.8632], ["Zr", 0.8299, 0.502, 0.9356], ["O", 0.7664, 0.4871, 0.8608], ["Zr", 0.1767, 0.698, 0.9337], ["O", 0.8291, 0.8628, 0.9145], ["O", 0.2878, 0.6696, 0.7376], ["Zr", 0.5057, 0.863, 0.9339], ["O", 0.5324, 0.0196, 0.9603], ["O", 0.9907, 0.1161, 0.7036], ["O", 0.8428, 0.3484, 0.9174], ["O", 0.7822, 0.615, 0.745], ["Mg", 0.8479, 0.4046, 0.8307], ["O", 0.0009, 0.0085, 0.962], ["O", 0.1801, 0.524, 0.9124], ["O", 0.1927, 0.3933, 0.8574], ["O", 0.1604, 0.4312, 0.6938], ["O", 0.8208, 0.2254, 0.8521], ["Zr", 0.6082, 0.5932, 0.7261], ["O", 0.6479, 0.4925, 0.6907], ["O", 0.6716, 0.5152, 0.9133], ["O", 0.9941, 0.6567, 0.9105], ["Mg", 0.9863, 0.2444, 0.7799], ["O", 0.4986, 0.9978, 0.6413], ["O", 0.6295, 0.3054, 0.8074], ["O", 0.0321, 0.0983, 0.8553], ["O", 0.672, 0.0177, 0.702], ["O", 0.9823, 0.4692, 0.6428], ["Mg", 0.2317, 0.2423, 0.8444], ["O", 0.1658, 0.8425, 0.6394], ["O", 0.2034, 0.7009, 0.799], ["Zr", 0.6823, 0.4073, 0.7714], ["Zr", 0.4942, 0.3093, 0.6688], ["O", 0.009, 0.5212, 0.9597], ["O", 0.982, 0.1781, 0.9085], ["O", 0.3876, 0.2104, 0.8566], ["O", 0.8593, 0.3914, 0.7545], ["Zr", 0.3315, 0.0198, 0.8833], ["O", 0.0391, 0.5736, 0.8468], ["O", 0.1831, 0.0275, 0.9055], ["Mg", 0.5462, 0.6851, 0.8299], ["O", 0.3349, 0.7953, 0.686], ["O", 0.6858, 0.8242, 0.6401], ["O", 0.3288, 0.1724, 0.9618], ["Zr", 0.7527, 0.2235, 0.7303], ["O", 0.1811, 0.931, 0.7007], ["O", 0.3379, 0.8592, 0.9114], ["Zr", 0.2114, 0.5558, 0.8256], ["O", 0.3944, 0.3859, 0.9039], ["Zr", 0.3513, 0.5399, 0.8866], ["Mg", 0.4429, 0.1535, 0.8187], ["Mg", 0.0223, 0.5521, 0.7769], ["O", 0.5153, 0.5346, 0.8587], ["O", 0.8127, 0.7864, 0.6985], ["Mg", 0.9992, 0.3217, 0.663], ["O", 0.6588, 0.3392, 0.9595], ["O", 0.6293, 0.7865, 0.7378], ["O", 0.3509, 0.3359, 0.6921], ["Mg", 0.4019, 0.0999, 0.7303], ["Zr", 0.8822, 0.7386, 0.7809], ["O", 0.1545, 0.344, 0.9618], ["Zr", 0.1767, 0.2548, 0.7182], ["Zr", 0.9989, 0.7805, 0.7163], ["O", 0.3365, 0.7132, 0.9599], ["O", 0.5914, 0.2416, 0.7442], ["O", 0.6635, 0.8444, 0.9598], ["O", 0.1676, 0.3321, 0.6416], ["O", 0.5177, 0.5095, 0.9604], ["Zr", 0.0222, 0.3393, 0.934], ["Mg", 0.1594, 0.0058, 0.9463], ["O", 0.0663, 0.7427, 0.7544], ["Zr", 0.5616, 0.3971, 0.8741], ["Mg", 0.1903, 0.8469, 0.8198], ["Zr", 0.6682, 0.1253, 0.6656], ["O", 0.1823, 0.8643, 0.8606], ["O", 0.9107, 0.8185, 0.8604], ["Mg", 0.1628, 0.6122, 0.7031], ["O", 0.8308, 0.1588, 0.6416], ["O", 0.6614, 0.3129, 0.6444], ["Mg", 0.8505, 0.4937, 0.6673], ["O", 0.1591, 0.8353, 0.9605], ["O", 0.4366, 0.9489, 0.7413], ["Zr", 0.4678, 0.3299, 0.9378], ["O", 0.7431, 0.7543, 0.8048], ["O", 0.8325, 0.1184, 0.7515], ["O", 0.8151, 0.3001, 0.6902], ["O", 0.5104, 0.6947, 0.9132], ["Zr", 0.96, 0.6693, 0.8682], ["O", 0.4868, 0.0396, 0.8504], ["O", 0.9489, 0.9089, 0.7491], ["O", 0.8602, 0.5571, 0.7965], ["Zr", 0.462, 0.8116, 0.7193], ["Zr", 0.6862, 0.6809, 0.6636], ["Zr", 0.3062, 0.9455, 0.6674], ["Mg", 0.3445, 0.4095, 0.7803], ["Zr", 0.3258, 0.4945, 0.6652], ["O", 0.8154, 0.6572, 0.9604], ["Zr", 0.8252, 0.9635, 0.7259], ["O", 0.3696, 0.6737, 0.856], ["O", 0.4987, 0.4853, 0.6423], ["O", 0.0274, 0.407, 0.8034], ["Zr", 0.6827, 0.6962, 0.9328], ["Zr", 0.1608, 0.0715, 0.7808], ["O", 0.2498, 0.1393, 0.741], ["Mg", 0.9981, 0.2498, 0.8683], ["O", 0.5174, 0.4543, 0.7579], ["O", 0.5043, 0.6379, 0.6916], ["O", 0.6445, 0.0213, 0.9069], ["O", 0.4868, 0.1399, 0.6892], ["Mg", 0.9974, 0.9834, 0.8905], ["O", 0.8143, 0.634, 0.6419], ["O", 0.3476, 0.1541, 0.6427], ["O", 0.991, 0.6212, 0.6968], ["Mg", 0.8596, 0.0229, 0.9398], ["O", 0.3377, 0.6362, 0.6398], ["O", 0.6946, 0.9077, 0.843], ["Zr", 0.8881, 0.937, 0.8294]]}, "definitions": "The barrier for holes is the channel's valence edge less the insulator's, and that for electrons is the insulator's conduction edge less the channel's. By our own rule, the glass's valence edge passes over one filled level for every 20 anions, which in oxides usually puts it 0.2 to 0.7 eV under the highest, and with nitrogen can put it further. Its conduction edge passes over up to as many empty levels that are spread over fewer than ten atoms.", "run_times": ["r²SCAN and HSE06 on the channel's crystal (4 atoms): 11 s on 16 vCPUs (Intel Xeon).", "melt, quench and vibrations of the glass with PET-MAD, 6 runs (104 atoms): 2,075 to 2,590 s each on 4 vCPUs (AMD EPYC).", "r²SCAN relaxation of the glass in the DFT code, 6 runs (104 atoms): 105 to 315 s each on 16 vCPUs (AMD EPYC, Intel Xeon).", "levels of the glass in the DFT code, once with HSE06 and twice with dielectric-dependent PBE0, 6 runs (104 atoms): 206 to 474 s each on 16 vCPUs (AMD EPYC, Intel Xeon).", "melt and quench of the insulator on the channel with PET-MAD, 10 runs (294 atoms): 621 to 2,118 s each on 16 vCPUs (AMD EPYC, Intel Xeon).", "r²SCAN relaxation of the stack in the DFT code, 10 runs (384 atoms): 362 to 664 s each on 16 vCPUs (AMD EPYC, Intel Xeon)."]}